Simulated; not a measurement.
{"subject": "Diffusion of one Ru adatom on W(110) with Mo in a quarter of its top layer", "series": ["Adatoms on W(110) with Mo in a quarter of its top layer, in which the adatom changes", "Ru adatoms on W(110), with a solute in a quarter of its top layer, in which the solute changes"], "substrate": "The cell has Mo₄W₆₀ and one adatom, in 10.95 × 10.95 Å at 109°, and is 22.2 Å high. It was cut from the bcc crystal (a = 3.162 Å in r²SCAN+rVV10), with close-packed rows along x, and its lowest 32 atoms are held. The added element's arrangement is a chosen model, p(2×2), and wasn't compared with others, such as mixed, clustered or misfitted ones. The clean slab was relaxed in each semilocal method, also from one random shake, which found nothing lower by over 0.02 eV. No other reconstruction was tried, whatever the real face does.", "method": {"r²SCAN+rVV10": "Plane-wave PAW in the DFT code, with a cutoff of 450 eV (the middle of a smooth one), 3 × 3 k-points centred on Γ, Gaussian smearing of 0.15 eV extrapolated to zero, and a dipole correction. Sites and saddles were run without spin, unless a test of each found a lower magnetic state. Each site and saddle is converged to 0.03 eV/Å on DFT's own forces, and each saddle's DFT curvature along its path is negative or nearly zero, unless a doubt says otherwise. Forces had an SCF tolerance of 1e-6 eV an atom, which is looser than the default. Each energy had the default, and the program's search for lower electronic states.", "PBEsol": "Converged in the same way at its own lattice constant (-0.2%), with a cutoff of 420 eV. Its points began at r²SCAN+rVV10's, and it had no search of its own for other sites or paths.", "RPBE": "Converged in the same way at its own lattice constant (+1.1%), with a cutoff of 420 eV. Its points began at r²SCAN+rVV10's, and it had no search of its own for other sites or paths.", "search": "The learned potential PET-MAD-S v1.6.0 and then PET-OMat-S v1.0.0, corrected to this case's 18 r²SCAN+rVV10 points, proposed the structures. From 14 unlike places it found 2 sites and traced 4 paths between sites, and 5 exchanges with one surface atom, of which DFT followed the lowest if it came within about 0.6 eV of the hops. Every energy here is DFT's, but which sites a saddle joins, and the stability of each point in other directions, rest on that corrected potential. An exchange that DFT didn't follow can still end far below the adatom's lowest site.", "left_out": "The energies have no zero-point or thermal part, and no spin–orbit coupling. The cell is neutral, and the surface has no defects but those named."}, "known_errors": ["No measurement on a strained, capped, alloyed or partly covered metal was compared. Against 87 measured barriers on flat faces, mostly of metals, r²SCAN+rVV10's median error is 26% (0.08 eV), more often too high than too low, which misses our mark of 20%. Between cases that share an adatom or a substrate and differ by over 0.1 eV, it has the right order in 169 of 186 pairs, with a mean error of 47% of the mean difference. The measurements have errors too, and those of different laboratories sometimes differ severalfold. On the 67 that all three have, the median errors are 25% in r²SCAN+rVV10, 26% in PBEsol and 19% in RPBE.", "Against 26 measured adsorption energies of metal atoms, nearly all on metals, r²SCAN+rVV10's median error is 26% (0.53 eV; always guessing the measured median gives 15%), and it binds too strongly in 21. That misses our mark of 10%.", "A harder search from other starts, begun on another potential, was made for 24 random cases of this sort. It changed none of 31 barriers by over 0.03 eV, and 2 more had a value in only one of the searches. Rearranged structures are only met by chance, and it met one over 0.1 eV below the usual search's lowest in 1 of those cases. In one its lowest site was 1.6 eV (20%) higher.", "In 15 random cases on flat metals, two more layers with a finer k-mesh and more vacuum changed barriers by a mean of 0.01 eV (2% of their mean size) and at most 0.03 eV, and adsorption energies by a mean of 0.04 eV (1% or less of their mean size) and at most 0.14 eV. In 1 case the larger cell gave no barrier. In one more the two cells' lowest sites were unlike structures, 2.8 eV apart.", "In 11 random cases on flat metals, a wider cell changed barriers by a mean of 0.01 eV (3% of their mean size) and at most 0.07 eV, and adsorption energies by a mean of 0.04 eV (1% of their mean size) and at most 0.11 eV. In one more the two cells' lowest sites were unlike structures, 1.1 eV apart."], "meanings": "An adsorption energy is from the clean slab and the free atom, and is negative where the atom binds. A barrier for hopping is the highest saddle on the lowest route that was found from the adatom's lowest site to a copy of it, less that site's energy. A structure counts as rearranged, and not as a site, if an atom of the slab has left its place, or if the adatom lies over 2 Å below where it would touch the slab from above (by covalent radii).", "energies_eV": {"barrier for hopping, in the easiest direction": {"r²SCAN+rVV10": 1.004, "PBEsol": 0.974, "RPBE": 0.93}, "adsorption energy": {"r²SCAN+rVV10": -6.671, "PBEsol": -7.595, "RPBE": -6.19}}, "agreement_between_methods": ["The barrier for hopping spans 0.074 eV among these 3 methods, or 8% of their mean size.", "The adsorption energy spans 1.405 eV among these 3 methods, or 21% of their mean size.", "They agree on the sign of each energy that more than one of them gives."], "rates_per_second": {"about": "At 25, 100, 250 and 400 °C, for crossing one copy of that saddle from the site that its barrier counts from, by transition-state theory with no tunnelling or recrossing. Every method takes r²SCAN+rVV10's prefactors, which treat the adatom alone, on a held slab, as a quantum harmonic oscillator. The prefactors haven't been checked against measurements, and an error of 0.1 eV in a barrier changes a rate 49-fold at 25 °C and 5.6-fold at 400 °C.", "hopping, in the easiest direction": {"prefactor": "2.1e12, 2.1e12, 2.1e12, 2.1e12 (from vibrations of 2.0, 3.9 and 7.2 THz at the site, and 3.8 and 7.0 THz across the saddle)", "r²SCAN+rVV10": "2.2e-5, 5.8e-2, 4.4e2, 6.3e4", "PBEsol": "7.2e-5, 1.5e-1, 8.6e2, 1.1e5", "RPBE": "4.0e-4, 5.7e-1, 2.3e3, 2.3e5", "fastest_over_slowest": "18, 10, 5.2, 3.6"}}, "routes_in_r²SCAN+rVV10": {"barrier for hopping, in the easiest direction": "Routes of this height span the whole plane. On the corrected potential one of them has 2 moves, of 2.6 and 2.8 Å, and advances by (1.8, -5.2) Å."}, "sites_and_saddles_in_r²SCAN+rVV10": {"lowest site": {"place": "a long bridge (the lattice's own site)", "nearest_neighbours_A": "2 W at 2.40, 1 W at 2.73", "height_over_the_clean_slab's_outermost_atom_A": 1.78, "most_displaced_atom_of_the_slab": "W, by 0.07 Å", "adatom's_Bader_charge_e": -0.65, "adatom's_Hirshfeld_moment_muB": 0.0, "change_in_the_work_function_eV": -0.34, "atoms_around_the_adatom_A": "Ru 0.00 0.00 0.00; W -0.84 -1.38 -1.77; W 1.02 1.25 -1.77; W -1.72 1.22 -1.74; Mo 1.90 -1.34 -1.72; W 0.09 -0.06 -3.96"}, "saddle of the hop": {"energy_over_the_lowest_site_eV": 1.004, "place": "a short bridge", "nearest_neighbours_A": "1 Mo at 2.33, 1 W at 2.34", "height_over_the_clean_slab's_outermost_atom_A": 1.81, "most_displaced_atom_of_the_slab": "W, by 0.10 Å", "adatom's_Bader_charge_e": -0.54, "adatom's_Hirshfeld_moment_muB": 0.0, "change_in_the_work_function_eV": -0.28, "adatom's_rough_share_of_the_motion_along_the_path": 0.95, "atoms_around_the_adatom_A": "Ru 0.00 0.00 0.00; Mo 1.47 0.02 -1.81; W -1.46 -0.01 -1.82; W -0.44 -2.54 -1.78; W 0.45 2.55 -1.78; W 2.31 -2.57 -1.81; W -2.30 2.59 -1.81"}, "other site 1": {"energy_over_the_lowest_site_eV": 0.185, "place": "a long bridge (the lattice's own site)", "nearest_neighbours_A": "1 Mo at 2.39, 1 W at 2.39, 2 W at 2.80", "height_over_the_clean_slab's_outermost_atom_A": 1.77, "most_displaced_atom_of_the_slab": "W, by 0.08 Å", "adatom's_Bader_charge_e": -0.63, "adatom's_Hirshfeld_moment_muB": 0.0, "change_in_the_work_function_eV": -0.34, "atoms_around_the_adatom_A": "Ru 0.00 0.00 0.00; Mo -0.95 -1.33 -1.75; W 0.93 1.33 -1.76; W 1.80 -1.28 -1.72; W -1.80 1.27 -1.72; W 0.00 0.00 -3.94"}}, "clean_surface": {"work_function_eV": {"r²SCAN+rVV10": 4.9, "PBEsol": 4.84, "RPBE": 4.59}, "top_layer's_d_band_centre_from_the_Fermi_level_eV": {"r²SCAN+rVV10": {"Mo": -0.17, "W": -0.02}}}, "free_atom": {"moment_muB": {"r²SCAN+rVV10": 4.0, "PBEsol": 4.0, "RPBE": 4.0}}, "run_times": ["r²SCAN+rVV10 relaxation of a bulk metal in the DFT code (1 atoms): 9 s on 8 vCPUs (AMD EPYC).", "r²SCAN+rVV10 relaxation of a clean slab (64 atoms): 405 s on 16 vCPUs (AMD EPYC).", "search for sites and paths on the learned potential PET-MAD-S v1.6.0 (65 atoms): 289 s on 8 vCPUs (Intel Xeon).", "r²SCAN+rVV10 single points that steer the search in the DFT code, 5 runs (65 atoms): 114 to 530 s each on 16 vCPUs (AMD EPYC, Intel Xeon).", "search for sites and paths on the learned potential PET-OMat-S v1.0.0, corrected to the DFT points so far, 3 runs (65 atoms): 128 to 314 s each on 8 vCPUs (AMD EPYC).", "r²SCAN+rVV10 points that settle a minimum, and its search for lower states, in the DFT code, 2 runs (65 atoms): 439 to 1,141 s each on 16 vCPUs (AMD EPYC, Intel Xeon).", "r²SCAN+rVV10 points that settle a saddle, and its search for lower states, in the DFT code, 2 runs (65 atoms): 560 to 745 s each on 16 vCPUs (AMD EPYC).", "r²SCAN+rVV10 single point of a clean slab, with the search for lower states, in the DFT code (64 atoms): 866 s on 16 vCPUs (AMD EPYC 9755).", "r²SCAN+rVV10 states of a free atom in the DFT code (1 atoms): 40 s on 8 vCPUs (AMD EPYC).", "r²SCAN+rVV10 single points for the adatom's vibrations in the DFT code, 2 runs (65 atoms): 217 to 595 s each on 16 vCPUs (AMD EPYC, Intel Xeon).", "PBEsol relaxation of a bulk metal in the DFT code (1 atoms): 8 s on 8 vCPUs (AMD EPYC).", "PBEsol relaxation of a clean slab, 2 runs (64 atoms): 28 to 292 s each on 16 vCPUs (AMD EPYC).", "PBEsol single point of a clean slab, with the search for lower states, in the DFT code (64 atoms): 175 s on 16 vCPUs (AMD EPYC 9R45).", "PBEsol states of a free atom in the DFT code (1 atoms): 14 s on 8 vCPUs (AMD EPYC).", "PBEsol points that settle a minimum, and its search for lower states, in the DFT code, 2 runs (65 atoms): 395 to 397 s each on 16 vCPUs (Intel Xeon).", "PBEsol points that settle a saddle, and its search for lower states, in the DFT code, 2 runs (65 atoms): 267 to 433 s each on 16 vCPUs (AMD EPYC, AMD EPYC 9755).", "RPBE relaxation of a bulk metal in the DFT code (1 atoms): 7 s on 8 vCPUs (AMD EPYC).", "RPBE relaxation of a clean slab, 2 runs (64 atoms): 27 to 225 s each on 16 vCPUs (AMD EPYC).", "RPBE single point of a clean slab, with the search for lower states, in the DFT code (64 atoms): 332 s on 16 vCPUs (AMD EPYC).", "RPBE states of a free atom in the DFT code (1 atoms): 16 s on 8 vCPUs (AMD EPYC).", "RPBE points that settle a minimum, and its search for lower states, in the DFT code, 2 runs (65 atoms): 485 to 634 s each on 16 vCPUs (Intel Xeon).", "RPBE points that settle a saddle, and its search for lower states, in the DFT code, 2 runs (65 atoms): 312 to 441 s each on 16 vCPUs (AMD EPYC, Intel Xeon)."]}